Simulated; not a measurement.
{"formula": "Ba2Si3", "space_group": "Cmcm", "property": "relaxed structure and formation energy", "method": {"name": "r²SCAN", "program": "dft", "known_error": "On alloys and other crystals with few anions or none in our tests, it missed measured formation enthalpies by 0.05 eV per atom and volumes by 1.5% on average."}, "notes": ["A learned potential took the relaxation's first steps, and DFT finished it. No distortion of lower symmetry was looked for, except any that an order of spins or orbitals brings, so the crystal may be unstable against one.", "The hull is built from a list of measured and predicted phases of these elements, in the same method. Most of those were relaxed by a learned potential and then loosely by DFT, which in a few left the potential's cell as it was.", "The states at the Fermi level are averaged over about 0.1 eV.", "A label such as Ba1 counts that element's sites, in the structure's order.", "The formation energy is relative to bcc Ba and diamond Si.", "Our list of phases has no other structure of this formula, so none was compared."], "values": {"formation_energy_eV_per_atom": -0.472, "energy_above_hull_meV_per_atom": 24, "cohesive_energy_eV_per_atom": 4.09, "band_gap_eV": 0.0, "states_at_fermi_level_per_eV_per_atom": 0.39, "unenhanced_sommerfeld_coefficient_mJ_per_K2_per_mol_of_atoms": 0.92, "density_g_per_cm3": 4.33, "volume_Å3_per_atom": 27.52, "magnetic_order": "none", "dimensions_of_bonding": 3, "is_polar": false, "nearest_neighbours_Å": {"Si–Si": 2.36, "Ba–Si": 3.43}, "neighbours": {"Ba1": "12 Si at 3.48 to 3.55 Å and 6 Ba (2 at 4.01, 2 at 4.10 and 2 at 4.17 Å)", "Ba2": "7 Si (6 at 3.43 and 1 at 3.55 Å) and 8 Ba (2 at 4.01, 2 at 4.10 and 4 at 4.16 Å)", "Si1": "3 Si (1 at 2.39 and 2 at 2.43 Å) and 6 Ba (2 at 3.43 and 4 at 3.48 Å)", "Si2": "3 Si (2 at 2.36 and 1 at 2.39 Å) and 6 Ba (4 at 3.50 and 2 at 3.51 Å)", "Si3": "2 Si at 2.43 Å (115° apart) and 7 Ba (4 at 3.43 and 3 at 3.55 Å)"}, "lowest_mixture_of_other_formulas": [{"formula": "Ba3Si4", "space_group": "P4_2/mnm", "share_of_atoms": 0.7, "formation_energy_eV_per_atom": -0.513, "structure_is_from": "the Materials Project"}, {"formula": "BaSi2", "space_group": "Pnma", "share_of_atoms": 0.3, "formation_energy_eV_per_atom": -0.456, "structure_is_from": "the Materials Project"}], "energy_above_that_mixture_meV_per_atom": 24}, "structure": {"cell": {"a": 5.125, "b": 26.186, "c": 4.101}, "sites": [["Ba", "4c", 0, 0.0693, 0.25], ["Ba", "4c", 0, 0.7989, 0.25], ["Si", "4c", 0, 0.3862, 0.25], ["Si", "4c", 0, 0.4776, 0.25], ["Si", "4c", 0, 0.6633, 0.25]], "relaxed_in": "r²SCAN", "before_relaxation": {"source": "a calculated one from the Alexandria database", "space_group": "Cmcm", "cell": {"a": 5.108, "b": 26.43, "c": 4.112}, "sites": [["Ba", "4c", 0, 0.0691, 0.25], ["Ba", "4c", 0, 0.7985, 0.25], ["Si", "4c", 0, 0.386, 0.25], ["Si", "4c", 0, 0.4771, 0.25], ["Si", "4c", 0, 0.6637, 0.25]]}}, "notes_on_the_results": {"notes": ["The relaxed crystal is itself among the listed phases, one from Alexandria.", "No lower state came from starting with parallel or opposed spins."]}, "run_times": {"relaxation_and_ground_state": ["The learned potential PET-MAD, first guess at the structure, which DFT may not use (10 atoms): 12 s on 4 vCPUs (AMD EPYC).", "r²SCAN single point, 10 runs (10 atoms): from 6 s (120 k-points, light settings) to 80 s (120 k-points, spin-polarised, light settings) on 4 vCPUs, summing to 5.2 min.", "r²SCAN single point, 2 runs (20 atoms, spin-polarised, light settings): 25 s (90 k-points) and 34 s (98 k-points) on 16 vCPUs.", "r²SCAN relaxation (10 atoms, 140 k-points, 5 steps): 10 s on 16 vCPUs (AMD EPYC).", "r²SCAN single point with band energies (10 atoms, 168 k-points, bands at 166 k-points): 7 s on 16 vCPUs (AMD EPYC).", "Together these used 42 vCPU-minutes."]}}